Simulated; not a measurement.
{"reaction": "[Mn(H₂O)₆]³⁺ + NH₃ ⇌ [Mn(NH₃)(H₂O)₅]³⁺ + H₂O", "what": "Binding of NH₃, to give Mn(III) with 1 × ammonia, at a net charge of +3", "ligand": {"name": "ammonia", "as_a_neutral_molecule": "NH₃", "SMILES_without_its_movable_protons,_and_with_its_donors_numbered": "[NH3:1]"}, "about": "An equilibrium in water at 25 °C and infinite dilution, of the sort that decides what wet etches, cleans and polishes dissolve and keep in solution. A complex here has one central atom, and is given in its lowest form found, with whatever number of bound waters that has. Ions and ligands are crossed to fill series, so many of these species would really precipitate, polymerise or react further, or form too slowly to be seen, and none of that is considered.", "series": ["Binding of NH₃, to give M(III) with 1 × ammonia, at a net charge of +3", "Binding of L, with a charge of 0, to give Mn(III) with 1 × L, at a net charge of +3", "Binding of NH₃, to give Mn(III) with n × ammonia, at a net charge of +3"], "method": {"solvent": "There are two models of the water, both inside a continuum. The fuller one gives each solute 12 explicit outer waters, beyond any that are bound to its centre. The other has no outer waters. The continuum has no hydrogen bonds, and hydrates small or highly charged ions too weakly, so without outer waters a reaction that neutralises charge is often too favourable by many powers of ten.", "structures": "The learned potential OrbMol-v2, with a cheap continuum and corrections from DFT, searched the number of bound waters, the donors, the protons' places, the shape and the conformation. The lowest forms were then relaxed in B3LYP-D4 by PySCF, in C-PCM water with SMD's radii, with def2-SVP on H to F, def2-TZVP on heavier atoms (less the main groups' f functions), and diffuse functions on N, chalcogens and halogens. They were ranked by their free energy in ωB97M-V, the main method, less 8 kJ/mol for each bound water, which is our estimate of its gain from outer waters. The lowest was given outer waters, as were any close second and any likely form with one or two more bound waters, which may last only among outer ones. The lowest of those was then taken, by that method and the potential's vibrations, or by DFT's own where those were in doubt. It's used in every method. The model with no outer waters uses the form from which that cluster was begun, which needn't be its own lowest. Except under its clusters, a species is described below as it is with no outer waters.", "outer_waters": "The learned potential searched about 250 arrangements of the outer waters on that form, and B3LYP-D4 relaxed the whole of the likeliest cluster in which the solute keeps its protons and ligands. Its vibrations are from one-sided differences of DFT's forces, less the potential's estimate of their anharmonic error. A solute X has the chemical potential of X(H₂O)₁₂, less that of (H₂O)₁₂ at a twelfth of the liquid's concentration. One minimum so stands for the liquid's many arrangements. Bound waters may come off as it relaxes, which leaves more than 12 outer ones, and those further ones are subtracted at water's own chemical potential. The solute's conformation isn't searched again among the waters, so it may keep an inner hydrogen bond that they would really open. A free ligand, or an ion with only water's ligands, usually has the mean of two or three independent searches. Any CCSD(T) value with outer waters is ωB97M-V's, plus what CCSD(T) changes in the reaction without them, in which each proton is for this counted as H₃O⁺ less H₂O. There is none if a species has another form among the waters.", "free_energies": "All methods share the terms for nuclear motion: a rigid rotor with B3LYP-D4's unscaled harmonic vibrations, from differences of its forces, with Grimme's free-rotor entropy for modes under about 100 cm⁻¹. Small imaginary wavenumbers, which waters' nearly free turns often give, count as real. The terms include the spin's multiplicity and the symmetry number, which for a complex and its clusters is that of its donors on the nearest ideal polyhedron, halved if it's chiral and its ligand isn't. A linear complex has the whole molecule's, if that is larger. Other forms, conformers and orbital degeneracy aren't counted. Solutes are at 1 mol/L, and water is the pure liquid.", "stand_ins": "So it searched again, with a closed-shell element standing in for the centre, for the forms of [Mn(NH₃)(H₂O)₅]³⁺. DFT relaxed both results with the real element, and the second was taken if it was clearly lower or a new form.", "energies": "Final energies are single points by PySCF, in the def2-TZVPD basis with density fitting, in SMD's continuum of water at 25 °C, with SMD18's radii for Br and I and at least 2 Å for each metal. Elements past Kr have def2's scalar-relativistic core potentials, and there is no other relativity, no spin–orbit coupling and no counterpoise correction. The second continuum is C-PCM, with 1.2 times the van der Waals radii (1.32 Å for H, and at least 2.4 Å for metals) and no surface tensions. The values in a vacuum are on the same structures. There most ions with two or more negative charges don't bind their last electrons, which only the basis holds in. Open shells are unrestricted. Several fillings of the centre's open shell were tried where its levels lie close.", "water": "With outer waters, a water molecule's chemical potential is the step from (H₂O)₁₂ to (H₂O)₁₃, by the means of about 16 searches of each. Without them, it's that of one molecule in the continuum, at 55.34 mol/L.", "properties": "Charges, spins and Wiberg's bond orders are of ωB97M-V's orbitals in SMD, in intrinsic atomic orbitals that are built on the free atoms' Hartree–Fock orbitals. The frontier levels are that calculation's too, where the lowest empty one is often a diffuse state, and the dipole is about the centre of mass.", "tests": "Of 464 species that were searched again with twice the starts, 13 came out over 14 kJ/mol lower with outer waters, which is 2.5 powers of ten in a constant, and 13 as much higher. The largest fall was 25 kJ/mol. Of 925 searches of outer waters on ions that had several, 1 ended over 25 kJ/mol above their middle one, or the lower of two. Such a stray is left out, but wouldn't be noticed in a complex with a ligand, which nearly always has only one. In 189 reactions with no outer waters, ωB97M-V/def2-QZVPPD was 2.9 kJ/mol from the main method on average (4.2% of their free energies' mean size). In 189 reactions with no outer waters, ωB97M-V by Psi4 was 0.9 kJ/mol from the main method on average (1.3% of their free energies' mean size).", "runs": "The runs below include those on rival forms, whose warnings needn't apply to the forms that are used."}, "results": [{"model": "with 12 outer waters", "equation": "[Mn(H₂O)₆]³⁺ + NH₃ ⇌ [Mn(NH₃)(H₂O)₅]³⁺ + H₂O", "known_error": "Against 553 binding constants that were measured, or follow from measured constants, ωB97M-V's values with 12 outer waters were 2.5 powers of ten off on average (50% of their mean size), with a mean error of +1.8. The other methods' average misses were: PBE0-D3(BJ) 3.3, r²SCAN-D4 2.9, CCSD(T) 2.5 (on 131). Between like-charged cases that differ only in the ion or the ligand, the 2741 changes were off by 67% of their measured mean size, and 92% of the 1754 of a power of ten or more had the right sign. Within one oxidation state, the 2708 changes were off by 67% of their measured mean size, and 92% of the 1736 of a power of ten or more had the right sign. The check of ωB97M-V, whose marks were 2 powers of ten, 50% and 85%, was missed. For the 270 with a ligand that we class, like this one, as binding by one donor, the mean error was +0.3, with a standard deviation of 1.9. For the 4 with this ion, the mean error was −0.1. For the 23 with this ligand, the mean error was +1.3, with a standard deviation of 1.1. Too few have this case's charges to give an error for those.", "scatter": "Independent searches of one solute's outer waters scatter by about 6 kJ/mol, which here is a standard deviation of about 1.3 in the value.", "log₁₀ K of binding": {"ωB97M-V": 6.5, "PBE0-D3(BJ)": 6.5, "r²SCAN-D4": 6.0}, "agreement": "The 3 methods agree in sign, and span 0.5, or 8% of ωB97M-V's value. They share the structures and the model of the water, whose errors aren't in that spread."}, {"model": "with no outer waters", "equation": "[Mn(H₂O)₆]³⁺ + NH₃ ⇌ [Mn(NH₃)(H₂O)₅]³⁺ + H₂O", "known_error": "Against 553 binding constants that were measured, or follow from measured constants, ωB97M-V's values with no outer waters were 9.3 powers of ten off on average (185% of their mean size), with a mean error of +9.3. The other methods' average misses were: PBE0-D3(BJ) 10.0, r²SCAN-D4 10.1, LC-ωPBE-D3(BJ) 10.4, CCSD(T) 9.1 (on 188). Between like-charged cases that differ only in the ion or the ligand, the 2741 changes were off by 121% of their measured mean size, and 93% of the 1754 of a power of ten or more had the right sign. Within one oxidation state, the 2708 changes were off by 120% of their measured mean size, and 93% of the 1736 of a power of ten or more had the right sign. The check of ωB97M-V, whose marks were 2 powers of ten, 50% and 85%, was missed. For the 270 with a ligand that we class, like this one, as binding by one donor, the mean error was +6.9, with a standard deviation of 5.1. For the 4 with this ion, the mean error was +18.1. For the 23 with this ligand, the mean error was +3.0, with a standard deviation of 1.5. Too few have this case's charges to give an error for those.", "log₁₀ K of binding": {"ωB97M-V": 11.0, "PBE0-D3(BJ)": 11.9, "r²SCAN-D4": 11.4, "LC-ωPBE-D3(BJ)": 12.1}, "agreement": "The 4 methods agree in sign, and span 1.1, or 10% of ωB97M-V's value. They share the structures and the model of the water, whose errors aren't in that spread.", "in_another_continuum": {"ωB97M-V in C-PCM": 13.1}}], "free_energy's_parts_kJ_per_mol": {"ωB97M-V energy in a vacuum": -88.6, "ωB97M-V SMD solvation": 20.9, "B3LYP-D4 nuclear motion, with spin and symmetry": 4.8, "total with no outer waters": -62.8, "ωB97M-V change to the model with outer waters": 25.6, "total with 12 outer waters": -37.3}, "species": [{"species": "[Mn(H₂O)₆]³⁺", "spin": "quintet", "spins_tried": ["quintet"], "ωB97M-V_⟨S²⟩": 6.028, "coordination_number": 6, "shape": "octahedral", "bonds_to_the_centre": [{"donor": "H₂O", "B3LYP-D4_lengths_Å": [1.959, 1.96, 1.96, 1.968, 2.158, 2.159], "ωB97M-V_bond_orders": [0.37, 0.37, 0.37, 0.36, 0.2, 0.19]}], "ωB97M-V_charges_e": {"Mn": 1.8, "H₂O, on average": 0.2}, "ωB97M-V_spin_on_the_centre": 3.86, "most_positive_proton": {"on": "O", "ωB97M-V_charge_e": 0.467, "B3LYP-D4_bond_length_Å": 0.977}, "ωB97M-V_levels_eV": {"highest filled": -11.719, "lowest empty": -2.936}, "ωB97M-V_dipole_D": 3.14, "ωB97M-V_SMD_solvation_energy_kJ_per_mol": -1987.3, "B3LYP-D4_zero_point_energy_kJ_per_mol": 394.2, "symmetry_number": 24, "searched": {"relaxations by the learned potential": 264, "constitutions ranked by DFT": 7, "forms that DFT began to relax": 6}, "its_clusters_with_outer_waters": [{"hydrogen_bonds_given_to_the_outer_waters": 12, "hydrogen_bonds_taken_from_them": 2, "ωB97M-V_charge_on_them_e": 1.04, "B3LYP-D4_bonds_to_the_centre_Å": {"H₂O": [1.926, 1.937, 1.943, 1.98, 2.192, 2.28]}, "ωB97M-V_chemical_potential_less_that_with_no_outer_waters_kJ_per_mol": -107.9}, {"hydrogen_bonds_given_to_the_outer_waters": 11, "hydrogen_bonds_taken_from_them": 2, "ωB97M-V_charge_on_them_e": 0.99, "B3LYP-D4_bonds_to_the_centre_Å": {"H₂O": [1.933, 1.938, 1.944, 1.977, 2.217, 2.255]}, "ωB97M-V_chemical_potential_less_that_with_no_outer_waters_kJ_per_mol": -108.4}, {"hydrogen_bonds_given_to_the_outer_waters": 12, "hydrogen_bonds_taken_from_them": 1, "ωB97M-V_charge_on_them_e": 1.03, "B3LYP-D4_bonds_to_the_centre_Å": {"H₂O": [1.927, 1.945, 1.957, 1.99, 2.166, 2.262]}, "ωB97M-V_chemical_potential_less_that_with_no_outer_waters_kJ_per_mol": -102.8}]}, {"species": "NH₃", "spin": "singlet", "most_positive_proton": {"on": "N", "ωB97M-V_charge_e": 0.304, "B3LYP-D4_bond_length_Å": 1.023}, "ωB97M-V_most_negative_donor's_charge_e": -0.91, "ωB97M-V_levels_eV": {"highest filled": -10.225, "lowest empty": 1.528}, "ωB97M-V_dipole_D": 2.06, "ωB97M-V_SMD_solvation_energy_kJ_per_mol": -13.8, "B3LYP-D4_zero_point_energy_kJ_per_mol": 88.7, "symmetry_number": 3, "searched": {"relaxations by the learned potential": 88, "constitutions ranked by DFT": 1, "forms that DFT began to relax": 1}, "its_clusters_with_outer_waters": [{"hydrogen_bonds_given_to_the_outer_waters": 0, "hydrogen_bonds_taken_from_them": 1, "ωB97M-V_charge_on_them_e": -0.11, "ωB97M-V_chemical_potential_less_that_with_no_outer_waters_kJ_per_mol": 13.4}, {"hydrogen_bonds_given_to_the_outer_waters": 0, "hydrogen_bonds_taken_from_them": 1, "ωB97M-V_charge_on_them_e": -0.12, "ωB97M-V_chemical_potential_less_that_with_no_outer_waters_kJ_per_mol": 7.4}, {"hydrogen_bonds_given_to_the_outer_waters": 1, "hydrogen_bonds_taken_from_them": 1, "ωB97M-V_charge_on_them_e": -0.1, "ωB97M-V_chemical_potential_less_that_with_no_outer_waters_kJ_per_mol": 12.0}]}, {"species": "[Mn(NH₃)(H₂O)₅]³⁺", "spin": "quintet", "spins_tried": ["quintet"], "ωB97M-V_⟨S²⟩": 6.045, "coordination_number": 6, "shape": "octahedral", "opposite_each_other": ["H₂O and H₂O", "H₂O and H₂O", "H₂O and NH₃"], "bonds_to_the_centre": [{"donor": "NH₃", "B3LYP-D4_lengths_Å": [1.978], "ωB97M-V_bond_orders": [0.53]}, {"donor": "H₂O", "B3LYP-D4_lengths_Å": [1.962, 2.062, 2.07, 2.104, 2.107], "ωB97M-V_bond_orders": [0.34, 0.26, 0.26, 0.23, 0.23]}], "ωB97M-V_charges_e": {"Mn": 1.76, "NH₃": 0.39, "H₂O, on average": 0.17}, "ωB97M-V_spin_on_the_centre": 3.94, "most_positive_proton": {"on": "O", "ωB97M-V_charge_e": 0.464, "B3LYP-D4_bond_length_Å": 0.976}, "ωB97M-V_levels_eV": {"highest filled": -11.529, "lowest empty": -2.67}, "ωB97M-V_dipole_D": 4.31, "ωB97M-V_SMD_solvation_energy_kJ_per_mol": -1949.4, "B3LYP-D4_zero_point_energy_kJ_per_mol": 428.4, "symmetry_number": 4, "searched": {"relaxations by the learned potential": 264, "constitutions ranked by DFT": 8, "forms that DFT began to relax": 11}, "B3LYP-D4_harmonic_wavenumbers_cm⁻¹": "90i 43 83 96 111 113 117 132 144 152 174 182 195 200 208 208 352 354 375 397 418 427 436 443 497 526 656 665 671 685 745 753 791 1274 1540 1544 1566 1570 1590 1594 1594 3405 3516 3522 3684 3711 3713 3718 3723 3758 3789 3790 3791 3796", "B3LYP-D4_atoms_Å": "Mn 0.000 0.000 0.000; N -1.165 -0.358 1.557; H -0.616 -0.741 2.337; H -1.626 0.503 1.874; H -1.889 -1.046 1.310; O 0.387 -2.022 -0.116; O 1.193 0.337 -1.521; O 1.637 0.223 1.307; O -1.664 -0.267 -1.260; O -0.403 2.025 0.143; H 1.312 -2.308 -0.014; H 0.024 -2.504 -0.880; H 1.352 -0.395 -2.147; H 1.033 1.144 -2.045; H 2.462 0.525 0.887; H 1.542 0.746 2.122; H -1.515 -0.066 -2.200; H -2.515 0.145 -1.027; H -0.925 2.425 -0.575; H 0.353 2.618 0.306", "its_clusters_with_outer_waters": [{"hydrogen_bonds_given_to_the_outer_waters": 11, "hydrogen_bonds_taken_from_them": 2, "ωB97M-V_charge_on_them_e": 0.86, "B3LYP-D4_bonds_to_the_centre_Å": {"NH₃": [2.015], "H₂O": [1.918, 1.979, 1.987, 2.215, 2.235]}, "ωB97M-V_chemical_potential_less_that_with_no_outer_waters_kJ_per_mol": -78.9}], "the_first_cluster's_B3LYP-D4_atoms_Å": "Mn 0.000 0.000 0.000; N -0.984 -0.177 1.750; H -1.453 -1.088 1.759; H -0.365 -0.143 2.566; H -1.708 0.550 1.879; O 0.119 -2.211 -0.043; O 0.877 0.038 -1.705; O 1.732 0.171 0.943; O -1.781 -0.132 -0.871; O -0.176 2.227 0.057; H 1.015 -2.493 0.246; H 0.033 -2.573 -0.962; H 1.570 -0.669 -1.887; H 1.111 0.870 -2.245; H 2.456 0.639 0.419; H 1.723 0.587 1.870; H -1.744 -0.398 -1.835; H -2.319 0.715 -0.802; H -1.014 2.537 -0.344; H 0.575 2.750 -0.337; O -2.883 2.071 2.241; H -3.586 2.166 2.901; H -2.108 2.576 2.579; O -1.616 -0.952 -3.405; H -2.458 -1.162 -3.840; H -1.182 -0.306 -3.987; O 3.974 0.428 -2.870; H 3.606 -0.480 -2.807; H 4.836 0.344 -3.305; O 1.668 1.991 -3.181; H 1.790 2.720 -2.534; H 2.562 1.595 -3.278; O 3.654 1.422 -0.350; H 3.873 1.052 -1.244; H 4.488 1.451 0.145; O -2.896 2.216 -0.458; H -3.671 2.587 -0.906; H -3.076 2.246 0.515; O 2.814 -2.430 0.504; H 2.726 -1.551 0.923; H 3.374 -2.963 1.089; O 2.582 -1.899 -2.215; H 1.848 -2.479 -2.516; H 2.799 -2.201 -1.305; O -0.341 3.056 2.676; H -0.151 4.001 2.781; H -0.234 2.864 1.713; O 0.071 -3.029 -2.651; H -0.252 -3.901 -2.925; H -0.548 -2.372 -3.044; O 1.977 3.494 -0.901; H 2.218 4.396 -0.641; H 2.710 2.901 -0.606; O 1.582 1.215 3.316; H 2.405 1.605 3.649; H 0.947 1.967 3.212"}], "run_times": ["a search by a learned potential (OrbMol-v2, with a cheap continuum), with single points by B3LYP-D4 in C-PCM water in PySCF, 3 runs (3 to 22 atoms): 18 to 271 s each on 8 vCPUs (AMD EPYC, Intel Xeon).", "relaxation of the likeliest forms by B3LYP-D4 in C-PCM water, in PySCF, 4 runs (20 to 23 atoms): 147 to 941 s each on 8 vCPUs (AMD EPYC, Intel Xeon).", "a search by a learned potential (OrbMol-v2, with a cheap continuum), with single points and forces by B3LYP-D4 in C-PCM water in PySCF, 2 runs (22 to 23 atoms): 179 to 262 s each on 8 vCPUs (AMD EPYC, Intel Xeon).", "relaxation of the likeliest forms by B3LYP-D4 in C-PCM water, in PySCF, 2 runs (3 to 4 atoms): 17 to 23 s each on 4 vCPUs (AMD EPYC).", "vibrations by B3LYP-D4 in C-PCM water, in PySCF, 2 runs (3 to 4 atoms): 5 to 7 s each on 4 vCPUs (AMD EPYC).", "def2-TZVPD single points in PySCF, in four functionals in SMD water, and in ωB97M-V also in C-PCM and a vacuum, 7 runs (3 to 20 atoms): 11 to 661 s each on 4 vCPUs (AMD EPYC, Intel Xeon).", "vibrations by B3LYP-D4 in C-PCM water, in PySCF, 2 runs (19 to 20 atoms): 348 to 402 s each on 16 vCPUs (AMD EPYC).", "a search of outer waters by a learned potential (OrbMol-v2, with a cheap continuum), 7 runs (40 to 56 atoms): 514 to 1,301 s each on 32 vCPUs (AMD EPYC, Intel Xeon).", "relaxation with outer waters by B3LYP-D4 in C-PCM water, in PySCF, 7 runs (40 to 56 atoms): 252 to 1,236 s each on 16 vCPUs (AMD EPYC).", "vibrations with outer waters by B3LYP-D4 in C-PCM water, in PySCF, 15 runs (40 to 56 atoms): 763 to 2,420 s each on 32 vCPUs (AMD EPYC, Intel Xeon).", "def2-TZVPD single points in PySCF, in three functionals in SMD water, 4 runs (55 to 56 atoms): 1,295 to 2,243 s each on 16 vCPUs (AMD EPYC, Intel Xeon).", "def2-TZVPD single points in PySCF, in three functionals in SMD water, 3 runs (40 atoms): 663 to 699 s each on 8 vCPUs (AMD EPYC).", "a search by a learned potential (OrbMol-v2, with a cheap continuum and a closed-shell stand-in for the centre), with single points and forces by B3LYP-D4 in C-PCM water in PySCF (20 atoms): 230 s on 8 vCPUs (AMD EPYC)."]}